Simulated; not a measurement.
{"formula": "BaSrZrSnO6", "space_group": "F-43m", "property": "effective masses", "method": {"name": "r²SCAN without spin–orbit coupling or phonons, as the bare bands' conductivity masses, averaged over each edge's carriers at 300 K", "program": "The DFT code and BoltzTraP2 26.3.1", "known_error": "In our tests against HSE06 with spin–orbit coupling, r²SCAN's mean masses were 8% off for the electrons of 12 semiconductors and 13% off for the holes of nine, which were mostly too light."}, "notes": ["The distance to the next band is the least at one k-point, among the states within 0.1 eV of the edge.", "The remaining notes are on the crystal's structure and ground state.", "The gap in r²SCAN is typically 20 to 30% too narrow, by our tests."], "caution": "Some of these results are doubtful; see the notes after them.", "values": {"electron_mass_mₑ": 0.49, "electron_density_of_states_mass_mₑ": 1.0, "effective_density_of_conduction_states_at_300_K_per_cm3": 2.5e+19, "conduction_bottom_at": "X", "distance_to_the_next_conduction_band_eV": 0.06, "hole_mass_mₑ": 2.0, "hole_density_of_states_mass_mₑ": 6.2, "effective_density_of_valence_states_at_300_K_per_cm3": 3.8e+20, "valence_top_at": "Γ", "distance_to_the_next_valence_band_eV": 0.0}, "structure": {"cell": {"a": 8.27}, "sites": [["Ba", "4a", 0, 0, 0], ["Sr", "4b", 0.5, 0.5, 0.5], ["Zr", "4c", 0.25, 0.25, 0.25], ["Sn", "4d", 0.75, 0.75, 0.75], ["O", "24g", 0.5016, 0.25, 0.25]], "relaxed_in": "r²SCAN", "starting_structure": "a calculated one from the Materials Project"}, "ground_state": {"method": "r²SCAN", "program": "dft", "energy_above_hull_meV_per_atom": 20, "magnetic_order": "none"}, "notes_on_the_results": {"notes": ["Three bands meet at the valence top.", "HSE06 puts the conduction bottom at Γ, so the electrons' masses may differ from these."]}, "run_times": {"this_property": ["r²SCAN single point with band energies, 4 runs (10 atoms, 4×4×4 k-mesh): from 9 s (bands at 20 k-points) to 32 s (bands at 148 k-points) on 4 vCPUs (AMD EPYC), summing to 75 s.", "r²SCAN single point with band energies, 2 runs (10 atoms, 4×4×4 k-mesh, bands at 320 k-points): 10 to 18 s each on 16 vCPUs (AMD EPYC).", "BoltzTraP2, band interpolation and Boltzmann transport (10 atoms, 8 bands, 268 irreducible k-points): 17 s on 4 vCPUs (Intel Xeon).", "Together these used 14 vCPU-minutes."]}}